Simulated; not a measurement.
{"material": "amorphous Zr₀.₇Nb₀.₃O₂.₁₅ on 4H-SiC", "family": "amorphous insulators on GaN and silicon carbide", "design": {"channel": "4H-SiC", "host": "Zr", "guest": "Nb", "share": 0.3, "nitrogen": 0}, "what": "one periodic stack of amorphous Zr₀.₇Nb₀.₃O₂.₁₅ and 4H-SiC(0001), with two interfaces", "formula": "Nb8Zr19C120H24O70Si120", "method": "Quenched from the melt with the learned potential PET-MAD, and partly relaxed in r²SCAN with the channel's inner planes held. The barriers use this stack's line-up, HSE06 edges for the channel, and dielectric-dependent PBE0 edges for the vibrating glass. The channel is two mirrored halves, whose backs are capped with hydrogen and face each other across a gap.", "check_against_measurements": {"summary": "Barriers for holes were compared with 18 photoemission values from three groups, mostly of simple oxides on GaN. A change of insulator within one group's values was 0.63 eV off, against 1.03 eV for predicting no change, but among the metal oxides alone it was hardly better than predicting no change. Barriers for electrons failed the same check (1.6 eV off, no better than no change), and oxynitrides, the interface's own dipole and the other properties are unchecked.", "properties": {"barrier for holes": {"bar": "missed, with an error in a change of 0.63 eV, where 0.5 was allowed and predicting no change gives 1.03", "least_change_taken_as_resolved": "0.65 eV"}}, "failed": {"barrier for electrons": "an error in a change of 1.63 eV, against a bar of 0.50 and 1.60 for predicting no change"}}, "known_limit": "Against 12 measured cases on GaN and SiC, ten of this method's conduction edges were within about 0.8 eV, as often high as low. MgO's was about 3 eV too low, and that of an oxide of Al and Ti 1.5 eV too high. So a change in the barrier for electrons between insulators was no better than predicting none.", "caveats": ["By our own rule, a cell is partly crystallised if its cations' strongest Bragg peak is over half a perfect crystal's. Glassy ones have 0.15 to 0.4 of it, and some lie between.", "The hybrid's gaps of these glasses can miss those of real films by about 2 eV either way. Silica's is 9.9 eV against a measured 8.9 (Afanas'ev and Stesmans, 2000), and MgO's barriers on GaN are 2.3 eV for holes and 0.1 for electrons, against a measured 1.2 and 2.8 (Supardan and colleagues, 2019)."], "quench_ps": 13.8, "partly_crystallised": false, "strongest_bragg_peak_of_the_cations": 0.483, "barriers_ev": {"electrons": -0.241, "holes": 2.157}, "r2scan_gap_at_one_k_point_ev": 2.069, "largest_force_left_ev_angstrom": 0.08, "structure_from_learned_potential": {"lattice_angstrom": [[9.228, 5.328, 0.0], [-9.228, 5.328, 0.0], [0.0, 0.0, 43.232]], "sites_fractional": [["Si", 0.9951, 0.4953, 0.6336], ["Si", 0.1616, 0.8299, 0.6325], ["Si", 0.9994, 0.0011, 0.6331], ["Si", 0.1642, 0.3322, 0.6339], ["Si", 0.3312, 0.6674, 0.6347], ["Si", 0.3274, 0.1619, 0.6347], ["Si", 0.504, 0.5086, 0.6367], ["Si", 0.6655, 0.8351, 0.6324], ["Si", 0.4964, 0.9986, 0.6319], ["Si", 0.6566, 0.327, 0.6365], ["Si", 0.8324, 0.6694, 0.6348], ["Si", 0.8291, 0.1651, 0.6326], ["C", 0.1626, 0.6633, 0.6194], ["C", 0.3288, 0.9978, 0.6189], ["C", 0.166, 0.1673, 0.6192], ["C", 0.3332, 0.5011, 0.6211], ["C", 0.497, 0.8314, 0.6188], ["C", 0.495, 0.3339, 0.6217], ["C", 0.6672, 0.669, 0.6191], ["C", 0.8323, 0.0008, 0.6188], ["C", 0.6637, 0.1675, 0.619], ["C", 0.827, 0.4968, 0.6217], ["C", 0.9975, 0.8329, 0.6187], ["C", 0.997, 0.3315, 0.619], ["Si", 0.166, 0.6659, 0.5756], ["Si", 0.3323, 0.9998, 0.5754], ["Si", 0.167, 0.167, 0.5757], ["Si", 0.3338, 0.5003, 0.5765], ["Si", 0.4992, 0.8325, 0.5754], ["Si", 0.4991, 0.3337, 0.5768], ["Si", 0.6667, 0.6668, 0.5757], ["Si", 0.8333, 0.0001, 0.5753], ["Si", 0.6664, 0.1676, 0.5755], ["Si", 0.8316, 0.499, 0.5766], ["Si", 0.9993, 0.8331, 0.5754], ["Si", 0.9995, 0.3331, 0.5755], ["C", 0.1667, 0.5, 0.5612], ["C", 0.3333, 0.8333, 0.5612], ["C", 0.1667, 1.0, 0.5612], ["C", 0.3333, 0.3333, 0.5612], ["C", 0.5, 0.6667, 0.5612], ["C", 0.5, 0.1667, 0.5612], ["C", 0.6667, 0.5, 0.5612], ["C", 0.8333, 0.8333, 0.5612], ["C", 0.6667, 1.0, 0.5612], ["C", 0.8333, 0.3333, 0.5612], ["C", 0.0, 0.6667, 0.5612], ["C", 0.0, 0.1667, 0.5612], ["Si", 0.1667, 0.5, 0.5174], ["Si", 0.3333, 0.8333, 0.5174], ["Si", 0.1667, 1.0, 0.5174], ["Si", 0.3333, 0.3333, 0.5174], ["Si", 0.5, 0.6667, 0.5174], ["Si", 0.5, 0.1667, 0.5174], ["Si", 0.6667, 0.5, 0.5174], ["Si", 0.8333, 0.8333, 0.5174], ["Si", 0.6667, 1.0, 0.5174], ["Si", 0.8333, 0.3333, 0.5174], ["Si", 0.0, 0.6667, 0.5174], ["Si", 0.0, 0.1667, 0.5174], ["C", 0.1667, 0.6667, 0.5028], ["C", 0.3333, 0.0, 0.5028], ["C", 0.1667, 0.1667, 0.5028], ["C", 0.3333, 0.5, 0.5028], ["C", 0.5, 0.8333, 0.5028], ["C", 0.5, 0.3333, 0.5028], ["C", 0.6667, 0.6667, 0.5028], ["C", 0.8333, 0.0, 0.5028], ["C", 0.6667, 0.1667, 0.5028], ["C", 0.8333, 0.5, 0.5028], ["C", 0.0, 0.8333, 0.5028], ["C", 0.0, 0.3333, 0.5028], ["Si", 0.1667, 0.6667, 0.4592], ["Si", 0.3333, 0.0, 0.4592], ["Si", 0.1667, 0.1667, 0.4592], ["Si", 0.3333, 0.5, 0.4592], ["Si", 0.5, 0.8333, 0.4592], ["Si", 0.5, 0.3333, 0.4592], ["Si", 0.6667, 0.6667, 0.4592], ["Si", 0.8333, 0.0, 0.4592], ["Si", 0.6667, 0.1667, 0.4592], ["Si", 0.8333, 0.5, 0.4592], ["Si", 0.0, 0.8333, 0.4592], ["Si", 0.0, 0.3333, 0.4592], ["C", 1.0, 0.5, 0.4447], ["C", 0.1667, 0.8333, 0.4447], ["C", 0.0, 0.0, 0.4447], ["C", 0.1667, 0.3333, 0.4447], ["C", 0.3333, 0.6667, 0.4447], ["C", 0.3333, 0.1667, 0.4447], ["C", 0.5, 0.5, 0.4447], ["C", 0.6667, 0.8333, 0.4447], ["C", 0.5, 1.0, 0.4447], ["C", 0.6667, 0.3333, 0.4447], ["C", 0.8333, 0.6667, 0.4447], ["C", 0.8333, 0.1667, 0.4447], ["Si", 1.0, 0.5, 0.4009], ["Si", 0.1667, 0.8333, 0.4009], ["Si", 0.0, 0.0, 0.4009], ["Si", 0.1667, 0.3333, 0.4009], ["Si", 0.3333, 0.6667, 0.4009], ["Si", 0.3333, 0.1667, 0.4009], ["Si", 0.5, 0.5, 0.4009], ["Si", 0.6667, 0.8333, 0.4009], ["Si", 0.5, 1.0, 0.4009], ["Si", 0.6667, 0.3333, 0.4009], ["Si", 0.8333, 0.6667, 0.4009], ["Si", 0.8333, 0.1667, 0.4009], ["C", 0.1667, 0.6667, 0.3863], ["C", 0.3333, 0.0, 0.3863], ["C", 0.1667, 0.1667, 0.3863], ["C", 0.3333, 0.5, 0.3863], ["C", 0.5, 0.8333, 0.3863], ["C", 0.5, 0.3333, 0.3863], ["C", 0.6667, 0.6667, 0.3863], ["C", 0.8333, 0.0, 0.3863], ["C", 0.6667, 0.1667, 0.3863], ["C", 0.8333, 0.5, 0.3863], ["C", 0.0, 0.8333, 0.3863], ["C", 0.0, 0.3333, 0.3863], ["H", 0.1667, 0.6667, 0.3616], ["H", 0.3333, 0.0, 0.3616], ["H", 0.1667, 0.1667, 0.3616], ["H", 0.3333, 0.5, 0.3616], ["H", 0.5, 0.8333, 0.3616], ["H", 0.5, 0.3333, 0.3616], ["H", 0.6667, 0.6667, 0.3616], ["H", 0.8333, 0.0, 0.3616], ["H", 0.6667, 0.1667, 0.3616], ["H", 0.8333, 0.5, 0.3616], ["H", 0.0, 0.8333, 0.3616], ["H", 0.0, 0.3333, 0.3616], ["Si", 0.9991, 0.5025, 0.0], ["Si", 0.1658, 0.8379, 0.0004], ["Si", 0.0021, 0.0043, 0.001], ["Si", 0.1656, 0.3388, 0.9996], ["Si", 0.3324, 0.6706, 0.9996], ["Si", 0.3342, 0.1704, 0.0011], ["Si", 0.4954, 0.5021, 0.9979], ["Si", 0.6682, 0.8399, 0.999], ["Si", 0.5014, 0.0033, 0.9997], ["Si", 0.6641, 0.3349, 0.0006], ["Si", 0.8349, 0.6681, 0.9983], ["Si", 0.8351, 0.1716, 0.0003], ["C", 0.1649, 0.6698, 0.0144], ["C", 0.3345, 0.0028, 0.0148], ["C", 0.168, 0.1722, 0.0146], ["C", 0.3321, 0.5037, 0.0142], ["C", 0.5004, 0.8365, 0.0143], ["C", 0.4993, 0.3379, 0.0146], ["C", 0.6664, 0.6692, 0.0121], ["C", 0.8351, 0.0045, 0.0145], ["C", 0.667, 0.1687, 0.0146], ["C", 0.8322, 0.5013, 0.0142], ["C", 0.9988, 0.8354, 0.0146], ["C", 0.9997, 0.3369, 0.0149], ["Si", 0.1663, 0.6671, 0.058], ["Si", 0.3337, 0.0003, 0.0583], ["Si", 0.167, 0.168, 0.0582], ["Si", 0.3333, 0.5006, 0.0578], ["Si", 0.5001, 0.8338, 0.0579], ["Si", 0.4999, 0.3345, 0.0581], ["Si", 0.6665, 0.6669, 0.057], ["Si", 0.8335, 0.0007, 0.0581], ["Si", 0.6667, 0.1668, 0.0582], ["Si", 0.8331, 0.5003, 0.058], ["Si", 0.9995, 0.8333, 0.0582], ["Si", 1.0, 0.3339, 0.0583], ["C", 0.1667, 0.5, 0.0727], ["C", 0.3333, 0.8333, 0.0727], ["C", 0.1667, 1.0, 0.0727], ["C", 0.3333, 0.3333, 0.0727], ["C", 0.5, 0.6667, 0.0727], ["C", 0.5, 0.1667, 0.0727], ["C", 0.6667, 0.5, 0.0727], ["C", 0.8333, 0.8333, 0.0727], ["C", 0.6667, 1.0, 0.0727], ["C", 0.8333, 0.3333, 0.0727], ["C", 0.0, 0.6667, 0.0727], ["C", 0.0, 0.1667, 0.0727], ["Si", 0.1667, 0.5, 0.1165], ["Si", 0.3333, 0.8333, 0.1165], ["Si", 0.1667, 1.0, 0.1165], ["Si", 0.3333, 0.3333, 0.1165], ["Si", 0.5, 0.6667, 0.1165], ["Si", 0.5, 0.1667, 0.1165], ["Si", 0.6667, 0.5, 0.1165], ["Si", 0.8333, 0.8333, 0.1165], ["Si", 0.6667, 1.0, 0.1165], ["Si", 0.8333, 0.3333, 0.1165], ["Si", 0.0, 0.6667, 0.1165], ["Si", 0.0, 0.1667, 0.1165], ["C", 0.1667, 0.6667, 0.1311], ["C", 0.3333, 0.0, 0.1311], ["C", 0.1667, 0.1667, 0.1311], ["C", 0.3333, 0.5, 0.1311], ["C", 0.5, 0.8333, 0.1311], ["C", 0.5, 0.3333, 0.1311], ["C", 0.6667, 0.6667, 0.1311], ["C", 0.8333, 0.0, 0.1311], ["C", 0.6667, 0.1667, 0.1311], ["C", 0.8333, 0.5, 0.1311], ["C", 0.0, 0.8333, 0.1311], ["C", 0.0, 0.3333, 0.1311], ["Si", 0.1667, 0.6667, 0.1747], ["Si", 0.3333, 0.0, 0.1747], ["Si", 0.1667, 0.1667, 0.1747], ["Si", 0.3333, 0.5, 0.1747], ["Si", 0.5, 0.8333, 0.1747], ["Si", 0.5, 0.3333, 0.1747], ["Si", 0.6667, 0.6667, 0.1747], ["Si", 0.8333, 0.0, 0.1747], ["Si", 0.6667, 0.1667, 0.1747], ["Si", 0.8333, 0.5, 0.1747], ["Si", 0.0, 0.8333, 0.1747], ["Si", 0.0, 0.3333, 0.1747], ["C", 1.0, 0.5, 0.1892], ["C", 0.1667, 0.8333, 0.1892], ["C", 0.0, 0.0, 0.1892], ["C", 0.1667, 0.3333, 0.1892], ["C", 0.3333, 0.6667, 0.1892], ["C", 0.3333, 0.1667, 0.1892], ["C", 0.5, 0.5, 0.1892], ["C", 0.6667, 0.8333, 0.1892], ["C", 0.5, 1.0, 0.1892], ["C", 0.6667, 0.3333, 0.1892], ["C", 0.8333, 0.6667, 0.1892], ["C", 0.8333, 0.1667, 0.1892], ["Si", 1.0, 0.5, 0.233], ["Si", 0.1667, 0.8333, 0.233], ["Si", 0.0, 0.0, 0.233], ["Si", 0.1667, 0.3333, 0.233], ["Si", 0.3333, 0.6667, 0.233], ["Si", 0.3333, 0.1667, 0.233], ["Si", 0.5, 0.5, 0.233], ["Si", 0.6667, 0.8333, 0.233], ["Si", 0.5, 1.0, 0.233], ["Si", 0.6667, 0.3333, 0.233], ["Si", 0.8333, 0.6667, 0.233], ["Si", 0.8333, 0.1667, 0.233], ["C", 0.1667, 0.6667, 0.2476], ["C", 0.3333, 0.0, 0.2476], ["C", 0.1667, 0.1667, 0.2476], ["C", 0.3333, 0.5, 0.2476], ["C", 0.5, 0.8333, 0.2476], ["C", 0.5, 0.3333, 0.2476], ["C", 0.6667, 0.6667, 0.2476], ["C", 0.8333, 0.0, 0.2476], ["C", 0.6667, 0.1667, 0.2476], ["C", 0.8333, 0.5, 0.2476], ["C", 0.0, 0.8333, 0.2476], ["C", 0.0, 0.3333, 0.2476], ["H", 0.1667, 0.6667, 0.2723], ["H", 0.3333, 0.0, 0.2723], ["H", 0.1667, 0.1667, 0.2723], ["H", 0.3333, 0.5, 0.2723], ["H", 0.5, 0.8333, 0.2723], ["H", 0.5, 0.3333, 0.2723], ["H", 0.6667, 0.6667, 0.2723], ["H", 0.8333, 0.0, 0.2723], ["H", 0.6667, 0.1667, 0.2723], ["H", 0.8333, 0.5, 0.2723], ["H", 0.0, 0.8333, 0.2723], ["H", 0.0, 0.3333, 0.2723], ["O", 0.5169, 0.0264, 0.7852], ["O", 0.9232, 0.8736, 0.7247], ["O", 0.8357, 0.684, 0.6726], ["Zr", 0.1241, 0.2558, 0.7799], ["O", 0.6733, 0.2186, 0.8227], ["O", 0.0565, 0.6028, 0.8139], ["O", 0.2835, 0.0646, 0.7315], ["Zr", 0.1577, 0.6401, 0.6993], ["O", 0.316, 0.135, 0.673], ["O", 0.8962, 0.4179, 0.9089], ["O", 0.4914, 0.3356, 0.9105], ["O", 0.5063, 0.0097, 0.9612], ["O", 0.9018, 0.1907, 0.7824], ["Nb", 0.8527, 0.8204, 0.8733], ["O", 0.1416, 0.6936, 0.9083], ["O", 0.0179, 0.0182, 0.8612], ["O", 0.1875, 0.1853, 0.9112], ["O", 0.5015, 0.001, 0.669], ["O", 0.8974, 0.1733, 0.9051], ["O", 0.8508, 0.6615, 0.9611], ["O", 0.1563, 0.7907, 0.728], ["O", 0.8407, 0.1807, 0.9618], ["O", 0.8224, 0.1596, 0.6711], ["O", 0.0592, 0.1778, 0.7331], ["Nb", 0.1544, 0.0219, 0.9326], ["O", 0.3234, 0.7408, 0.7657], ["O", 0.0203, 0.0128, 0.9633], ["O", 0.4211, 0.6204, 0.831], ["O", 0.9985, 0.4864, 0.6721], ["O", 0.6772, 0.8685, 0.962], ["O", 0.0193, 0.865, 0.91], ["O", 0.7453, 0.8869, 0.8976], ["Nb", 0.3245, 0.9139, 0.7553], ["O", 0.095, 0.4691, 0.727], ["O", 0.5772, 0.4779, 0.8131], ["O", 0.5344, 0.5473, 0.6736], ["O", 0.2082, 0.4492, 0.8009], ["Zr", 0.1021, 0.2353, 0.8701], ["O", 0.8076, 0.4443, 0.8552], ["Zr", 0.859, 0.5677, 0.8211], ["O", 0.0114, 0.0055, 0.6704], ["O", 0.3316, 0.0206, 0.9166], ["O", 0.3819, 0.8253, 0.8385], ["O", 0.169, 0.8489, 0.9623], ["Nb", 0.4723, 0.2038, 0.7069], ["O", 0.9586, 0.7872, 0.8338], ["O", 0.3471, 0.0782, 0.8396], ["O", 0.4965, 0.8724, 0.9076], ["Zr", 0.3703, 0.4367, 0.9192], ["O", 0.1496, 0.8172, 0.6708], ["O", 0.0178, 0.0202, 0.7847], ["O", 0.1538, 0.3458, 0.9617], ["O", 0.3307, 0.3728, 0.8646], ["Zr", 0.5402, 0.7846, 0.8677], ["O", 0.2251, 0.9192, 0.7905], ["Zr", 0.5717, 0.4211, 0.7643], ["O", 0.8068, 0.6424, 0.8904], ["O", 0.1476, 0.325, 0.6714], ["Zr", 0.6416, 0.9944, 0.6997], ["O", 0.3232, 0.6752, 0.6729], ["O", 0.6428, 0.168, 0.909], ["O", 0.6461, 0.3215, 0.963], ["O", 0.6274, 0.0233, 0.8579], ["O", 0.1816, 0.2148, 0.8233], ["Zr", 0.6954, 0.0043, 0.9286], ["Nb", 0.4881, 0.0318, 0.8296], ["Zr", 0.1251, 0.9916, 0.8216], ["O", 0.3279, 0.6811, 0.9623], ["Nb", 0.385, 0.4306, 0.8233], ["Zr", 0.9418, 0.6309, 0.923], ["Zr", 0.7298, 0.2261, 0.7777], ["Zr", 0.8711, 0.9998, 0.7499], ["O", 0.6233, 0.3, 0.6746], ["O", 0.6718, 0.6012, 0.7422], ["O", 0.4527, 0.3491, 0.7204], ["Zr", 0.6953, 0.6985, 0.7016], ["O", 0.7775, 0.4381, 0.7821], ["O", 0.4811, 0.0003, 0.7249], ["O", 0.6724, 0.86, 0.7298], ["O", 0.3353, 0.1653, 0.963], ["O", 0.356, 0.3424, 0.7785], ["Nb", 0.5113, 0.2003, 0.9317], ["Zr", 0.7913, 0.2583, 0.8688], ["O", 0.5992, 0.2564, 0.7453], ["O", 0.9692, 0.2859, 0.8494], ["Zr", 0.2564, 0.6555, 0.808], ["O", 0.7955, 0.1438, 0.7294], ["O", 0.1585, 0.4082, 0.9048], ["Zr", 0.114, 0.9486, 0.7019], ["O", 0.4676, 0.6171, 0.897], ["O", 0.472, 0.492, 0.9606], ["Nb", 0.9996, 0.3453, 0.9324], ["O", 0.6688, 0.8474, 0.6708], ["Zr", 0.9984, 0.2884, 0.7026], ["O", 0.9972, 0.4963, 0.9618], ["O", 0.7044, 0.775, 0.8449], ["Zr", 0.3157, 0.8169, 0.9317]]}, "structure_after_r2scan": {"lattice_angstrom": [[9.228, 5.328, 0.0], [-9.228, 5.328, 0.0], [0.0, 0.0, 43.232]], "sites_fractional": [["Si", 0.9966, 0.4962, 0.6333], ["Si", 0.1638, 0.8291, 0.6327], ["Si", 0.0014, 0.0, 0.6337], ["Si", 0.1657, 0.3317, 0.6336], ["Si", 0.3315, 0.6659, 0.6346], ["Si", 0.3288, 0.1624, 0.6338], ["Si", 0.5041, 0.5059, 0.6359], ["Si", 0.6669, 0.8329, 0.6326], ["Si", 0.4997, 0.0016, 0.6338], ["Si", 0.6602, 0.3297, 0.6352], ["Si", 0.8339, 0.6681, 0.6342], ["Si", 0.8314, 0.1647, 0.6333], ["C", 0.1645, 0.6635, 0.6191], ["C", 0.3317, 0.9977, 0.6194], ["C", 0.1664, 0.1665, 0.6191], ["C", 0.3342, 0.5004, 0.6208], ["C", 0.4987, 0.8331, 0.6199], ["C", 0.4963, 0.3333, 0.6208], ["C", 0.668, 0.6677, 0.6189], ["C", 0.8338, 0.9997, 0.6193], ["C", 0.6661, 0.1675, 0.6194], ["C", 0.8293, 0.4975, 0.6208], ["C", 0.9997, 0.8328, 0.619], ["C", 0.9983, 0.3313, 0.6192], ["Si", 0.1663, 0.6659, 0.5756], ["Si", 0.333, 0.9995, 0.5756], ["Si", 0.1668, 0.1667, 0.5756], ["Si", 0.3339, 0.5001, 0.5763], ["Si", 0.4994, 0.8331, 0.5759], ["Si", 0.4991, 0.3336, 0.5764], ["Si", 0.6669, 0.6667, 0.5756], ["Si", 0.8337, 0.9999, 0.5756], ["Si", 0.6667, 0.1672, 0.5757], ["Si", 0.8321, 0.4992, 0.5762], ["Si", 0.9997, 0.8332, 0.5756], ["Si", 0.9995, 0.3328, 0.5756], ["C", 0.1667, 0.5, 0.5612], ["C", 0.3333, 0.8333, 0.5612], ["C", 0.1667, 1.0, 0.5612], ["C", 0.3333, 0.3333, 0.5612], ["C", 0.5, 0.6667, 0.5612], ["C", 0.5, 0.1667, 0.5612], ["C", 0.6667, 0.5, 0.5612], ["C", 0.8333, 0.8333, 0.5612], ["C", 0.6667, 1.0, 0.5612], ["C", 0.8333, 0.3333, 0.5612], ["C", 0.0, 0.6667, 0.5612], ["C", 0.0, 0.1667, 0.5612], ["Si", 0.1667, 0.5, 0.5174], ["Si", 0.3333, 0.8333, 0.5174], ["Si", 0.1667, 1.0, 0.5174], ["Si", 0.3333, 0.3333, 0.5174], ["Si", 0.5, 0.6667, 0.5174], ["Si", 0.5, 0.1667, 0.5174], ["Si", 0.6667, 0.5, 0.5174], ["Si", 0.8333, 0.8333, 0.5174], ["Si", 0.6667, 1.0, 0.5174], ["Si", 0.8333, 0.3333, 0.5174], ["Si", 0.0, 0.6667, 0.5174], ["Si", 0.0, 0.1667, 0.5174], ["C", 0.1667, 0.6667, 0.5028], ["C", 0.3333, 0.0, 0.5028], ["C", 0.1667, 0.1667, 0.5028], ["C", 0.3333, 0.5, 0.5028], ["C", 0.5, 0.8333, 0.5028], ["C", 0.5, 0.3333, 0.5028], ["C", 0.6667, 0.6667, 0.5028], ["C", 0.8333, 0.0, 0.5028], ["C", 0.6667, 0.1667, 0.5028], ["C", 0.8333, 0.5, 0.5028], ["C", 0.0, 0.8333, 0.5028], ["C", 0.0, 0.3333, 0.5028], ["Si", 0.1667, 0.6667, 0.4592], ["Si", 0.3333, 0.0, 0.4592], ["Si", 0.1667, 0.1667, 0.4592], ["Si", 0.3333, 0.5, 0.4592], ["Si", 0.5, 0.8333, 0.4592], ["Si", 0.5, 0.3333, 0.4592], ["Si", 0.6667, 0.6667, 0.4592], ["Si", 0.8333, 0.0, 0.4592], ["Si", 0.6667, 0.1667, 0.4592], ["Si", 0.8333, 0.5, 0.4592], ["Si", 0.0, 0.8333, 0.4592], ["Si", 0.0, 0.3333, 0.4592], ["C", 1.0, 0.5, 0.4447], ["C", 0.1667, 0.8333, 0.4447], ["C", 0.0, 0.0, 0.4447], ["C", 0.1667, 0.3333, 0.4447], ["C", 0.3333, 0.6667, 0.4447], ["C", 0.3333, 0.1667, 0.4447], ["C", 0.5, 0.5, 0.4447], ["C", 0.6667, 0.8333, 0.4447], ["C", 0.5, 1.0, 0.4447], ["C", 0.6667, 0.3333, 0.4447], ["C", 0.8333, 0.6667, 0.4447], ["C", 0.8333, 0.1667, 0.4447], ["Si", 1.0, 0.5, 0.4009], ["Si", 0.1667, 0.8333, 0.4009], ["Si", 0.0, 0.0, 0.4009], ["Si", 0.1667, 0.3333, 0.4009], ["Si", 0.3333, 0.6667, 0.4009], ["Si", 0.3333, 0.1667, 0.4009], ["Si", 0.5, 0.5, 0.4009], ["Si", 0.6667, 0.8333, 0.4009], ["Si", 0.5, 1.0, 0.4009], ["Si", 0.6667, 0.3333, 0.4009], ["Si", 0.8333, 0.6667, 0.4009], ["Si", 0.8333, 0.1667, 0.4009], ["C", 0.1667, 0.6667, 0.3863], ["C", 0.3333, 0.0, 0.3863], ["C", 0.1667, 0.1667, 0.3863], ["C", 0.3333, 0.5, 0.3863], ["C", 0.5, 0.8333, 0.3863], ["C", 0.5, 0.3333, 0.3863], ["C", 0.6667, 0.6667, 0.3863], ["C", 0.8333, 0.0, 0.3863], ["C", 0.6667, 0.1667, 0.3863], ["C", 0.8333, 0.5, 0.3863], ["C", 0.0, 0.8333, 0.3863], ["C", 0.0, 0.3333, 0.3863], ["H", 0.1667, 0.6667, 0.3616], ["H", 0.3333, 0.0, 0.3616], ["H", 0.1667, 0.1667, 0.3616], ["H", 0.3333, 0.5, 0.3616], ["H", 0.5, 0.8333, 0.3616], ["H", 0.5, 0.3333, 0.3616], ["H", 0.6667, 0.6667, 0.3616], ["H", 0.8333, 0.0, 0.3616], ["H", 0.6667, 0.1667, 0.3616], ["H", 0.8333, 0.5, 0.3616], ["H", 0.0, 0.8333, 0.3616], ["H", 0.0, 0.3333, 0.3616], ["Si", 0.9994, 0.4985, 0.9999], ["Si", 0.1668, 0.8346, 0.0008], ["Si", 0.0028, 0.001, 0.0012], ["Si", 0.1671, 0.3361, 0.9996], ["Si", 0.3335, 0.6675, 0.0001], ["Si", 0.3351, 0.1672, 0.001], ["Si", 0.4965, 0.499, 0.9983], ["Si", 0.6687, 0.8359, 0.9996], ["Si", 0.5022, 0.0, 1.0], ["Si", 0.6648, 0.3317, 0.0006], ["Si", 0.8358, 0.6648, 0.9984], ["Si", 0.8355, 0.1679, 0.0004], ["C", 0.1654, 0.6666, 0.0142], ["C", 0.3352, 0.0002, 0.0148], ["C", 0.1689, 0.1696, 0.0144], ["C", 0.333, 0.501, 0.0143], ["C", 0.5011, 0.8337, 0.0145], ["C", 0.5001, 0.3349, 0.0145], ["C", 0.6674, 0.6662, 0.0122], ["C", 0.8358, 0.0015, 0.0145], ["C", 0.668, 0.1662, 0.0145], ["C", 0.8329, 0.4982, 0.0141], ["C", 0.9996, 0.8327, 0.0146], ["C", 0.0006, 0.3337, 0.0146], ["Si", 0.1661, 0.6664, 0.0581], ["Si", 0.3338, 0.9998, 0.0583], ["Si", 0.1673, 0.1677, 0.0582], ["Si", 0.3333, 0.5001, 0.0579], ["Si", 0.5001, 0.8333, 0.0581], ["Si", 0.4999, 0.3339, 0.0581], ["Si", 0.6666, 0.6663, 0.0572], ["Si", 0.8337, 0.0002, 0.0582], ["Si", 0.6669, 0.1663, 0.0582], ["Si", 0.8332, 0.4996, 0.0579], ["Si", 0.9995, 0.8327, 0.0582], ["Si", 0.0001, 0.3334, 0.0582], ["C", 0.1667, 0.5, 0.0727], ["C", 0.3333, 0.8333, 0.0727], ["C", 0.1667, 1.0, 0.0727], ["C", 0.3333, 0.3333, 0.0727], ["C", 0.5, 0.6667, 0.0727], ["C", 0.5, 0.1667, 0.0727], ["C", 0.6667, 0.5, 0.0727], ["C", 0.8333, 0.8333, 0.0727], ["C", 0.6667, 1.0, 0.0727], ["C", 0.8333, 0.3333, 0.0727], ["C", 0.0, 0.6667, 0.0727], ["C", 0.0, 0.1667, 0.0727], ["Si", 0.1667, 0.5, 0.1165], ["Si", 0.3333, 0.8333, 0.1165], ["Si", 0.1667, 1.0, 0.1165], ["Si", 0.3333, 0.3333, 0.1165], ["Si", 0.5, 0.6667, 0.1165], ["Si", 0.5, 0.1667, 0.1165], ["Si", 0.6667, 0.5, 0.1165], ["Si", 0.8333, 0.8333, 0.1165], ["Si", 0.6667, 1.0, 0.1165], ["Si", 0.8333, 0.3333, 0.1165], ["Si", 0.0, 0.6667, 0.1165], ["Si", 0.0, 0.1667, 0.1165], ["C", 0.1667, 0.6667, 0.1311], ["C", 0.3333, 0.0, 0.1311], ["C", 0.1667, 0.1667, 0.1311], ["C", 0.3333, 0.5, 0.1311], ["C", 0.5, 0.8333, 0.1311], ["C", 0.5, 0.3333, 0.1311], ["C", 0.6667, 0.6667, 0.1311], ["C", 0.8333, 0.0, 0.1311], ["C", 0.6667, 0.1667, 0.1311], ["C", 0.8333, 0.5, 0.1311], ["C", 0.0, 0.8333, 0.1311], ["C", 0.0, 0.3333, 0.1311], ["Si", 0.1667, 0.6667, 0.1747], ["Si", 0.3333, 0.0, 0.1747], ["Si", 0.1667, 0.1667, 0.1747], ["Si", 0.3333, 0.5, 0.1747], ["Si", 0.5, 0.8333, 0.1747], ["Si", 0.5, 0.3333, 0.1747], ["Si", 0.6667, 0.6667, 0.1747], ["Si", 0.8333, 0.0, 0.1747], ["Si", 0.6667, 0.1667, 0.1747], ["Si", 0.8333, 0.5, 0.1747], ["Si", 0.0, 0.8333, 0.1747], ["Si", 0.0, 0.3333, 0.1747], ["C", 1.0, 0.5, 0.1892], ["C", 0.1667, 0.8333, 0.1892], ["C", 0.0, 0.0, 0.1892], ["C", 0.1667, 0.3333, 0.1892], ["C", 0.3333, 0.6667, 0.1892], ["C", 0.3333, 0.1667, 0.1892], ["C", 0.5, 0.5, 0.1892], ["C", 0.6667, 0.8333, 0.1892], ["C", 0.5, 1.0, 0.1892], ["C", 0.6667, 0.3333, 0.1892], ["C", 0.8333, 0.6667, 0.1892], ["C", 0.8333, 0.1667, 0.1892], ["Si", 1.0, 0.5, 0.233], ["Si", 0.1667, 0.8333, 0.233], ["Si", 0.0, 0.0, 0.233], ["Si", 0.1667, 0.3333, 0.233], ["Si", 0.3333, 0.6667, 0.233], ["Si", 0.3333, 0.1667, 0.233], ["Si", 0.5, 0.5, 0.233], ["Si", 0.6667, 0.8333, 0.233], ["Si", 0.5, 1.0, 0.233], ["Si", 0.6667, 0.3333, 0.233], ["Si", 0.8333, 0.6667, 0.233], ["Si", 0.8333, 0.1667, 0.233], ["C", 0.1667, 0.6667, 0.2476], ["C", 0.3333, 0.0, 0.2476], ["C", 0.1667, 0.1667, 0.2476], ["C", 0.3333, 0.5, 0.2476], ["C", 0.5, 0.8333, 0.2476], ["C", 0.5, 0.3333, 0.2476], ["C", 0.6667, 0.6667, 0.2476], ["C", 0.8333, 0.0, 0.2476], ["C", 0.6667, 0.1667, 0.2476], ["C", 0.8333, 0.5, 0.2476], ["C", 0.0, 0.8333, 0.2476], ["C", 0.0, 0.3333, 0.2476], ["H", 0.1667, 0.6667, 0.2723], ["H", 0.3333, 0.0, 0.2723], ["H", 0.1667, 0.1667, 0.2723], ["H", 0.3333, 0.5, 0.2723], ["H", 0.5, 0.8333, 0.2723], ["H", 0.5, 0.3333, 0.2723], ["H", 0.6667, 0.6667, 0.2723], ["H", 0.8333, 0.0, 0.2723], ["H", 0.6667, 0.1667, 0.2723], ["H", 0.8333, 0.5, 0.2723], ["H", 0.0, 0.8333, 0.2723], ["H", 0.0, 0.3333, 0.2723], ["O", 0.5172, 0.0082, 0.7833], ["O", 0.9307, 0.8562, 0.7252], ["O", 0.8369, 0.6778, 0.672], ["Zr", 0.1236, 0.2297, 0.7813], ["O", 0.6756, 0.1894, 0.8212], ["O", 0.0418, 0.5707, 0.8152], ["O", 0.3068, 0.0446, 0.7283], ["Zr", 0.1552, 0.6256, 0.6997], ["O", 0.3182, 0.1393, 0.6722], ["O", 0.9016, 0.4066, 0.908], ["O", 0.4901, 0.3245, 0.9112], ["O", 0.5069, 0.0039, 0.9613], ["O", 0.9044, 0.1682, 0.7824], ["Nb", 0.8538, 0.8029, 0.874], ["O", 0.1451, 0.6833, 0.9093], ["O", 0.0186, 0.9984, 0.8617], ["O", 0.1884, 0.1718, 0.9114], ["O", 0.5104, 0.0148, 0.6716], ["O", 0.8975, 0.1572, 0.9054], ["O", 0.8528, 0.6561, 0.9612], ["O", 0.1458, 0.7711, 0.7292], ["O", 0.8421, 0.173, 0.9616], ["O", 0.8264, 0.1552, 0.6717], ["O", 0.0641, 0.1536, 0.7336], ["Nb", 0.155, 0.0091, 0.9335], ["O", 0.3002, 0.7042, 0.7689], ["O", 0.0216, 0.0062, 0.9634], ["O", 0.4254, 0.601, 0.8305], ["O", 0.9982, 0.4905, 0.6714], ["O", 0.6778, 0.8596, 0.9623], ["O", 0.0199, 0.8523, 0.9107], ["O", 0.7457, 0.8691, 0.8982], ["Nb", 0.3198, 0.8824, 0.755], ["O", 0.089, 0.4473, 0.7259], ["O", 0.5848, 0.4632, 0.8121], ["O", 0.532, 0.5365, 0.6732], ["O", 0.2077, 0.4226, 0.8029], ["Zr", 0.1044, 0.2167, 0.87], ["O", 0.79, 0.414, 0.8545], ["Zr", 0.8451, 0.5423, 0.8213], ["O", 0.0151, 0.0033, 0.6713], ["O", 0.3335, 0.0112, 0.9168], ["O", 0.3803, 0.8028, 0.8389], ["O", 0.1716, 0.8438, 0.9624], ["Nb", 0.4786, 0.2084, 0.7037], ["O", 0.9567, 0.7641, 0.8346], ["O", 0.3544, 0.0613, 0.8409], ["O", 0.4992, 0.86, 0.908], ["Zr", 0.3656, 0.4217, 0.921], ["O", 0.1545, 0.8153, 0.671], ["O", 0.0188, 0.9956, 0.7858], ["O", 0.1579, 0.3418, 0.9613], ["O", 0.3319, 0.356, 0.8643], ["Zr", 0.5406, 0.7669, 0.8683], ["O", 0.234, 0.9031, 0.7923], ["Zr", 0.5736, 0.3995, 0.7636], ["O", 0.8124, 0.6251, 0.8904], ["O", 0.1525, 0.3232, 0.6713], ["Zr", 0.6394, 0.9732, 0.7005], ["O", 0.3214, 0.6681, 0.6726], ["O", 0.645, 0.1572, 0.9089], ["O", 0.6477, 0.3153, 0.9628], ["O", 0.6252, 0.0024, 0.8575], ["O", 0.187, 0.1902, 0.8236], ["Zr", 0.6973, 0.9915, 0.9288], ["Nb", 0.4845, 0.0073, 0.8282], ["Zr", 0.1265, 0.966, 0.8224], ["O", 0.3298, 0.6754, 0.9626], ["Nb", 0.3892, 0.4125, 0.8233], ["Zr", 0.9449, 0.618, 0.9243], ["Zr", 0.73, 0.2001, 0.776], ["Zr", 0.8721, 0.9735, 0.7507], ["O", 0.6305, 0.3119, 0.6732], ["O", 0.6783, 0.5802, 0.7422], ["O", 0.4522, 0.3441, 0.7205], ["Zr", 0.6936, 0.679, 0.7016], ["O", 0.77, 0.4078, 0.7812], ["O", 0.4635, 0.9066, 0.7266], ["O", 0.6791, 0.8364, 0.7298], ["O", 0.3361, 0.1589, 0.9628], ["O", 0.3592, 0.3232, 0.7789], ["Nb", 0.5142, 0.1908, 0.9319], ["Zr", 0.7877, 0.2342, 0.8678], ["O", 0.5983, 0.2284, 0.7407], ["O", 0.9691, 0.265, 0.8495], ["Zr", 0.2434, 0.6244, 0.8108], ["O", 0.7946, 0.1177, 0.7303], ["O", 0.1564, 0.3917, 0.9038], ["Zr", 0.1192, 0.9412, 0.7019], ["O", 0.4601, 0.5993, 0.8972], ["O", 0.4739, 0.4864, 0.961], ["Nb", 0.9989, 0.3326, 0.932], ["O", 0.6692, 0.8362, 0.671], ["Zr", 0.0035, 0.2644, 0.7032], ["O", 0.9964, 0.4874, 0.9614], ["O", 0.7035, 0.7543, 0.8458], ["Zr", 0.3203, 0.8105, 0.9321]]}, "definitions": "The barrier for holes is the channel's valence edge less the insulator's, and that for electrons is the insulator's conduction edge less the channel's. By our own rule, the glass's valence edge passes over one filled level for every 20 anions, which in oxides usually puts it 0.2 to 0.7 eV under the highest, and with nitrogen can put it further. Its conduction edge passes over up to as many empty levels that are spread over fewer than ten atoms.", "run_times": ["r²SCAN and HSE06 on the channel's crystal (8 atoms): 8 s on 16 vCPUs (Intel Xeon).", "melt, quench and vibrations of the glass with PET-MAD, 6 runs (104 atoms): 1,535 to 2,185 s each on 4 vCPUs (AMD EPYC).", "r²SCAN relaxation of the glass in the DFT code, 6 runs (104 atoms): 171 to 678 s each on 16 vCPUs (AMD EPYC, Intel Xeon).", "levels of the glass in the DFT code, once with HSE06 and twice with dielectric-dependent PBE0, 6 runs (104 atoms): 225 to 460 s each on 16 vCPUs (AMD EPYC, Intel Xeon).", "melt and quench of the insulator on the channel with PET-MAD, 10 runs (265 atoms): 949 to 1,619 s each on 16 vCPUs (AMD EPYC).", "r²SCAN relaxation of the stack in the DFT code, 10 runs (361 atoms): 207 to 441 s each on 16 vCPUs (AMD EPYC, Intel Xeon)."]}